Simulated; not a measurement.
{"formula": "Sn(SO4)2", "space_group": "P2_1/c", "property": "Bader charges", "method": {"name": "r²SCAN, with Bader's analysis of the density", "program": "our DFT code", "known_error": "In our tests on over 100 crystals, our DFT code's and VASP's mean charges of an element differed by 0.01 e in the median, and by about 0.3 e at most, in perchlorates, where our DFT code's match a calculation with all the electrons."}, "notes": ["A Bader charge is not an oxidation state: in a salt it's usually smaller, and in an alloy it also counts how the atoms share the space.", "Our own script averages the atoms' charges, and gives any maximum of the density on a bond between two like atoms of a non-metal or metalloid to those atoms.", "The values leave out spin–orbit coupling.", "The remaining notes are on the crystal's structure and ground state.", "The gap in r²SCAN is typically 20 to 30% too narrow, by our tests."], "structure": {"cell": {"a": 5.067, "b": 10.72, "c": 10.722, "beta": 92.04}, "sites": [["Sn", "2a", 0, 0, 0], ["Sn", "2d", 0.5, 0, 0.5], ["S", "4e", 0.0117, 0.1883, 0.4685], ["S", "4e", 0.4847, 0.0398, 0.8031], ["O", "4e", 0.0023, 0.6772, 0.163], ["O", "4e", 0.0626, 0.6867, 0.4813], ["O", "4e", 0.1665, 0.6007, 0.9633], ["O", "4e", 0.204, 0.0237, 0.8422], ["O", "4e", 0.2839, 0.161, 0.5245], ["O", "4e", 0.3442, 0.0305, 0.103], ["O", "4e", 0.4442, 0.6668, 0.7107], ["O", "4e", 0.4972, 0.5365, 0.1864]], "relaxed_in": "r²SCAN", "starting_structure": "a calculated one from the Open Quantum Materials Database"}, "values": {"mean_charges_e": {"Sn": 2.76, "S": 4.08, "O": -1.37}, "mean_basin_volumes_Å3": {"Sn": 9.6, "S": 3.6, "O": 15.8}}, "ground_state": {"method": "r²SCAN", "program": "our DFT code", "energy_above_hull_meV_per_atom": 0, "magnetic_order": "none"}, "run_times": {"this_property": ["Our DFT code, r²SCAN single point with Bader charges (44 atoms, 72 k-points): 33 s on 16 vCPUs (AMD EPYC)."]}}